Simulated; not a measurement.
{"formula": "NiPtIn4", "space_group": "P4/mmm", "property": "relaxed structure and formation energy", "method": {"name": "r²SCAN", "program": "dft", "known_error": "On alloys and other crystals with few anions or none in our tests, it missed measured formation enthalpies by 0.05 eV per atom and volumes by 1.5% on average. Its competing phases and elements may have used any of our builds. Put on one zero, their energies agreed within 0.13 meV per atom in nine of ten, but about one magnetic run in fifty ended in another state."}, "notes": ["A learned potential took the relaxation's first steps, and DFT finished it. No distortion of lower symmetry was looked for, except any that an order of spins or orbitals brings, so the crystal may be unstable against one.", "The values with spin–orbit coupling rest on a further run, with no atom moved. All the others leave it out.", "The hull is built from a list of measured and predicted phases of these elements, in the same method. Most of those were relaxed by a learned potential and then loosely by DFT, which in a few left the potential's cell as it was.", "In our tests the cohesive energies of 22 transition metals missed by 0.4 eV per atom on average, and a compound carries its elements' errors in proportion.", "The states at the Fermi level are averaged over about 0.1 eV.", "The formation energy is relative to ferromagnetic fcc Ni, fcc Pt and tetragonal In.", "Our list of phases has no other structure of this formula, so none was compared."], "structure": {"cell": {"a": 4.429, "c": 6.339}, "sites": [["Ni", "1a", 0, 0, 0], ["Pt", "1d", 0.5, 0.5, 0.5], ["In", "4i", 0, 0.5, 0.2386]], "relaxed_in": "r²SCAN", "before_relaxation": {"source": "a calculated one from the Alexandria database", "space_group": "P4/mmm", "cell": {"a": 4.481, "c": 6.423}, "sites": [["Ni", "1a", 0, 0, 0], ["Pt", "1d", 0.5, 0.5, 0.5], ["In", "4i", 0, 0.5, 0.2385]]}}, "values": {"formation_energy_eV_per_atom": -0.389, "energy_above_hull_meV_per_atom": 13, "cohesive_energy_eV_per_atom": 3.71, "band_gap_eV": 0.0, "states_at_fermi_level_per_eV_per_atom": 0.4, "unenhanced_sommerfeld_coefficient_mJ_per_K2_per_mol_of_atoms": 0.93, "density_g_per_cm3": 9.52, "volume_Å3_per_atom": 20.72, "magnetic_order": "none", "formation_energy_with_spin_orbit_eV_per_atom": -0.38, "band_gap_with_spin_orbit_eV": 0.0, "states_at_fermi_level_with_spin_orbit_per_eV_per_atom": 0.4, "dimensions_of_bonding": 3, "is_polar": false, "nearest_neighbours_Å": {"Ni–In": 2.68, "Pt–In": 2.77}, "neighbours": {"Ni": "8 In at 2.68 Å [cube]", "Pt": "8 In at 2.77 Å [cube]", "In": "2 Ni at 2.68 Å, 2 Pt at 2.77 Å and 6 In (1 at 3.02, 4 at 3.13 and 1 at 3.31 Å)"}, "lowest_mixture_of_other_formulas": [{"formula": "PtIn2", "space_group": "Fm-3m", "share_of_atoms": 0.5, "formation_energy_eV_per_atom": -0.608, "structure_is_from": "the Materials Project"}, {"formula": "Ni3In7", "space_group": "Im-3m", "share_of_atoms": 0.333, "formation_energy_eV_per_atom": -0.183, "structure_is_from": "the Materials Project"}, {"formula": "Ni2In3", "space_group": "P-3m1", "share_of_atoms": 0.167, "formation_energy_eV_per_atom": -0.223, "structure_is_from": "the Materials Project"}], "energy_above_that_mixture_meV_per_atom": 13}, "notes_on_the_results": {"notes": ["The relaxed crystal is itself among the listed phases, one from Alexandria.", "No lower state came from starting with parallel or opposed spins."]}, "run_times": {"relaxation_and_ground_state": ["The learned potential PET-OMat, first guess at the structure, which DFT may not use (6 atoms): 7 s on 4 vCPUs (AMD EPYC).", "r²SCAN single point, 10 runs: from 6 s (6 atoms, 256 k-points, light settings) to 30 s (12 atoms, 128 k-points, spin-polarised, light settings) on 4 vCPUs (AMD EPYC), summing to 2.3 min.", "r²SCAN relaxation (6 atoms, 294 k-points, 6 steps): 14 s on 4 vCPUs (AMD EPYC).", "r²SCAN single point with band energies (6 atoms, 384 k-points, bands at 186 k-points): 15 s on 4 vCPUs (AMD EPYC).", "r²SCAN single point with density of states (6 atoms, 245 k-points, 1,960-point k-mesh for the density of states): 14 s on 4 vCPUs (AMD EPYC).", "r²SCAN+SOC single point with density of states (6 atoms, 245 k-points, 1,960-point k-mesh for the density of states): 16 s on 16 vCPUs (AMD EPYC).", "Together these used 17 vCPU-minutes."]}}